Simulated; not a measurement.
{"fragment": "Al(N(CH3)2)(Me-amd)", "formula": "AlC6H15N3", "abbreviations": {"Me-amd": "N,N'-dimethylacetamidinate, C4H9N2"}, "face": "RuAl(100)", "about": "Part of a network of reactions for the thermal atomic layer deposition of RuAl on itself. The slab was cut from the crystal at rev-vdW-DF2's lattice (a = 2.993 Å), and is 8.8 Å thick, with its lowest 57% of atoms held and Al outermost. In rev-vdW-DF2 it had the lowest surface energy of 8 endings of 5 low-index faces that aren't polar, each in its smallest cell, at chemical potentials midway between those of the film's equilibria with its two neighbouring solids. In rev-vdW-DF2's tests of this slab with Cl, CO and an adatom, a finer k-mesh than the energies' moved an energy of adsorption by up to 0.02 eV (0.9%), a wider cell (where the site was the same) by 0.02 eV (0.9%), and more held layers by 0.02 eV (1.2%), where the percentages are of those energies' mean size.", "method": "Plane-wave PAW DFT. rev-vdW-DF2 made the structures and vibrations, from starts that learned potentials proposed, and r²SCAN+rVV10, optB88-vdW and RPBE are single points on those structures. optB88-vdW is close kin to rev-vdW-DF2, so their agreement shows little, and RPBE has no dispersion, so it binds large fragments too weakly. A star marks what is adsorbed. Each fragment is alone in its cell on a clean face, where a film that grows is crowded and rough. Energies are electronic, with no zero-point energy unless they say so. The slab is Al72Ru54, with its lowest 72 atoms held, in a cell of 1.61 nm² by 27.5 Å, with a dipole correction. Its k-mesh is 2×2 shifted for structures and 3×3 for energies, which are extrapolated from a Gaussian smearing of 0.2 eV. Each energy had a search for lower electronic states. rev-vdW-DF2's also tested for a magnet, and the other methods have spin only where it found one. Free molecules and solids were relaxed in rev-vdW-DF2 too, in cells and meshes of their own, and each method has one cutoff for them and the slab. Atoms count as bonded within 1.22 times the sum of their covalent radii plus 0.1 Å, and hollows of different stacking aren't told apart. Wavenumbers are with the slab held still, so by the reduced mass the stretch of a bond to one of its atoms is too low, by up to about half where that atom is much the lighter.", "search": "The learned potential PET-MAD relaxed 112 starts, which were made by docking it at random sites. It then tried 96 changes to the lowest. Another learned potential relaxed 144 more starts. DFT relaxed 4 of the proposed structures.", "known_errors": ["Against 9 binding energies of H, O and small molecules on Ru, Rh and Ir, derived from measurements, the mean absolute error was 0.33 eV (29% of the mean size) in rev-vdW-DF2, 0.49 (43%) in r²SCAN+rVV10, 0.33 (29%) in optB88-vdW and 0.29 (25%) in RPBE. In rev-vdW-DF2, all of them were too strong. RPBE's error is mostly that of NH₃ and two alkanes, which it binds too weakly or not at all. In rev-vdW-DF2, 7 differences between them of over 0.2 eV (0.61 on average) were 25% off, and 100% had the right sign. So rev-vdW-DF2 missed our pass mark (0.2 eV and 25%, with differences under 50% off and 85% right in sign). Trends between faces are barely tested. No measured case had a halogen, a precursor or a large ligand, or was on Mo or a compound.", "In all 26 whole reactions that were checked against tabulated enthalpies (of metal halides, carbonyls and RuO₄), all four methods put the way from the gaseous precursor to the film too far uphill, by a mean 1.6 to 1.9 eV a molecule (47% to 57% of the mean size). Their spread doesn't show this error, and how it's shared among the steps is unknown.", "A random 75 early fragments were searched again, about three times as hard and from another seed. In rev-vdW-DF2 that found a state over 0.1 eV lower (3% of a mean formation energy) in 6 of them, by at most 0.8 eV. The larger ones among them had had about 50 to 65 starts on PET-MAD, where later ones have 112."], "first_starts_that_became_something_else_on_PET-MAD": {"Al(CH3CNCH3)(N(CH3)2)(CH3N)*": 4}, "formation_energy_eV": {"reaction": "Al(solid) + 6 CH4(g) + 3 NH3(g) → Al(N(CH3)2)(Me-amd)* + 9 H2(g)", "rev-vdW-DF2": 3.45, "r²SCAN+rVV10": 4.26, "optB88-vdW": 3.06, "RPBE": 6.64, "range": "3.58 eV, 82% of their mean size (1.20 eV without RPBE)", "signs": "agree"}, "in_rev-vdW-DF2": {"bonded": "Al to 4 Al and 1 Ru; N to 1 Al (×2); C to 1 Al", "bonds_to_the_slab_Å": {"Al1–Al(s)": [2.62, 2.74, 2.79, 2.89], "Al1–Ru(s)": [2.71], "N6–Al(s)": [2.05], "N15–Al(s)": [1.97], "C16–Al(s)": [2.14]}, "own_bonds_Å": {"Al1–N6": 1.92, "C2–N6": 1.47, "N6–C7": 1.47, "Al1–N15": 1.94, "C11–N15": 1.47, "Al1–C16": 2.21, "N15–C16": 1.55, "C16–C17": 1.52, "Al1–N21": 1.84, "C16–N21": 1.5, "N21–C22": 1.44}, "bader_charge_e": -1.13, "bader_charges_e": {"Al1": 2.11, "C2": 0.3, "N6": -1.51, "C7": 0.3, "C11": 0.32, "N15": -1.49, "C16": -0.08, "C17": 0.02, "N21": -1.3, "C22": 0.36}, "work_function_eV": {"clean": 3.39, "with_it": 3.29}, "d_band_centre_of_the_bonded_atoms_when_clean_eV": -1.23, "largest_move_of_a_slab_atom_Å": 0.29, "poses_and_their_eV_above_it_on_the_structures_mesh": [["Al to 4 Al and 1 Ru; N to 1 Al (×2); C to 1 Al", 0.0], ["Al to 4 Al and 1 Ru; N to 1 Al", 0.15], ["Al to 4 Al and 1 Ru; N to 1 Al (×2)", 0.17]], "structure_Å": "Al1 0.00 0.00 1.75; C2 2.47 -1.04 2.91; H3 2.19 -1.99 2.44; H4 2.14 -1.05 3.97; H5 3.58 -0.96 2.90; N6 1.87 0.09 2.19; C7 2.26 1.34 2.86; H8 1.96 1.32 3.93; H9 1.77 2.21 2.39; H10 3.35 1.50 2.81; C11 -0.60 -2.59 3.21; H12 0.33 -3.15 3.05; H13 -0.50 -2.02 4.15; H14 -1.41 -3.33 3.34; N15 -0.85 -1.72 2.06; C16 -2.03 -0.73 2.24; C17 -3.20 -1.31 3.01; H18 -4.04 -0.60 3.02; H19 -3.56 -2.24 2.54; H20 -2.94 -1.55 4.06; N21 -1.34 0.39 2.94; C22 -2.17 1.50 3.34; H23 -2.81 1.89 2.51; H24 -2.85 1.24 4.17; H25 -1.54 2.34 3.67; Ru(s) -0.21 -0.04 -0.95; Al(s) -0.24 2.18 0.01; Al(s) 2.07 0.00 0.15; Al(s) -2.45 -0.14 0.22; Al(s) -0.39 -2.24 0.21"}, "run_times": ["a search for a fragment's poses with the learned potential PET-MAD (151 atoms): 1,007 s on 16 vCPUs (AMD EPYC).", "relaxations with a learned potential, and not DFT (151 atoms): 30 s on one shared H100.", "rev-vdW-DF2 relaxation of a slab, 5 runs (126 to 151 atoms): 84 to 626 s each on 16 vCPUs (AMD EPYC).", "rev-vdW-DF2 single point on a slab, with a search for lower electronic states, 3 runs (126 to 151 atoms): 52 to 442 s each on 16 vCPUs (AMD EPYC).", "r²SCAN+rVV10 single point on a slab, with a search for lower electronic states, 2 runs (126 to 151 atoms): 325 to 683 s each on 16 vCPUs (AMD EPYC, Intel Xeon).", "optB88-vdW single point on a slab, with a search for lower electronic states, 2 runs (126 to 151 atoms): 81 to 91 s each on 16 vCPUs (AMD EPYC).", "RPBE single point on a slab, with a search for lower electronic states, 2 runs (126 to 151 atoms): 63 to 77 s each on 16 vCPUs (AMD EPYC).", "rev-vdW-DF2 force constants of an adsorbate by finite differences in the DFT code, 5 runs (151 atoms): 780 to 2,076 s each on 16 vCPUs (AMD EPYC, Intel Xeon)."]}